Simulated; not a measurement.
{"formula": "Rb2Li14Sn3O14", "space_group": "Immm", "property": "electric field gradients and quadrupole couplings", "method": {"name": "r²SCAN", "program": "dft", "known_error": "In our tests on 74 crystals, 83 quadrupole couplings of various elements lay typically 10% from the measured ones, and within 25% four times in five, though small ones can be far off."}, "notes": ["The gradients are for atoms at rest. Vzz is the tensor's principal value of largest size. A coupling is the size of eQVzz/h, for the isotope's tabulated quadrupole moment Q (Stone, IAEA, INDC(NDS)-0833, 2021). A site's number counts its element's sites in the structure's order.", "Spin–orbit coupling is left out, which can move the gradients at and beside Sn. In our tests it moved some heavy elements' by next to nothing, and Bi's in Bi₂Se₃ by over half.", "The remaining notes are on the crystal's structure and ground state.", "The gap in r²SCAN is typically 20 to 30% too narrow, by our tests."], "caution": "Some of these results are doubtful; see the notes after them.", "structure": {"cell": {"a": 7.187, "b": 7.778, "c": 12.445}, "sites": [["Rb", "4e", 0.2674, 0, 0], ["Li", "4g", 0, 0.3407, 0], ["Li", "8l", 0, 0.3552, 0.2706], ["Li", "16o", 0.2274, 0.3418, 0.1357], ["Sn", "2c", 0.5, 0.5, 0], ["Sn", "4i", 0, 0, 0.2311], ["O", "4f", 0.2125, 0.5, 0], ["O", "8l", 0, 0.1781, 0.3733], ["O", "8l", 0, 0.2107, 0.1324], ["O", "8m", 0.2847, 0, 0.2454]], "relaxed_in": "r²SCAN", "starting_structure": "a guess, made by putting other elements into another crystal's structure, and relaxing or resizing it with learned potentials"}, "values": {"sites": {"Rb": {"Vzz_1e21_V_per_m2": -5.92, "asymmetry": 0.09, "isotope": "87Rb", "quadrupole_coupling_size_MHz": 19.1, "highest_NQR_line_MHz": 9.56}, "Li1": {"Vzz_1e21_V_per_m2": 0.081, "asymmetry": 0.58, "Vzz_axis": "along a", "isotope": "7Li", "quadrupole_coupling_size_MHz": 0.079, "highest_NQR_line_MHz": 0.041}, "Li2": {"Vzz_1e21_V_per_m2": 0.142, "asymmetry": 0.43, "Vzz_axis": "at 85° to its shortest bond (to O)", "isotope": "7Li", "quadrupole_coupling_size_MHz": 0.137, "highest_NQR_line_MHz": 0.071}, "Li3": {"Vzz_1e21_V_per_m2": -0.163, "asymmetry": 0.88, "Vzz_axis": "towards a neighbouring O", "isotope": "7Li", "quadrupole_coupling_size_MHz": 0.158, "highest_NQR_line_MHz": 0.089}, "Sn1": {"Vzz_1e21_V_per_m2": 6.61, "asymmetry": 0.57}, "Sn2": {"Vzz_1e21_V_per_m2": -8.32, "asymmetry": 0.98}, "O1": {"Vzz_1e21_V_per_m2": 4.98, "asymmetry": 0.25, "isotope": "17O", "quadrupole_coupling_size_MHz": 3.08, "highest_NQR_line_MHz": 0.914}, "O2": {"Vzz_1e21_V_per_m2": -4.79, "asymmetry": 0.98, "isotope": "17O", "quadrupole_coupling_size_MHz": 2.97, "highest_NQR_line_MHz": 0.788}, "O3": {"Vzz_1e21_V_per_m2": 6.41, "asymmetry": 0.15, "isotope": "17O", "quadrupole_coupling_size_MHz": 3.96, "highest_NQR_line_MHz": 1.18}, "O4": {"Vzz_1e21_V_per_m2": 6.59, "asymmetry": 0.04, "isotope": "17O", "quadrupole_coupling_size_MHz": 4.08, "highest_NQR_line_MHz": 1.22}}}, "ground_state": {"method": "r²SCAN", "program": "dft", "energy_above_hull_meV_per_atom": 0, "magnetic_order": "none"}, "notes_on_the_results": {"notes": ["Where the asymmetry is near 1, Vzz's sign and axis say little."]}, "run_times": {"this_property": ["r²SCAN single point with electric field gradients (33 atoms, 135 k-points): 11 s on 16 vCPUs (Intel Xeon)."]}}